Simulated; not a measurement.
{"formula": "ZnGa2Te4", "space_group": "I-4", "property": "second-order optical susceptibility", "method": {"name": "r²SCAN perturbation theory to third order, for the electrons at low frequency with the ions held, on the structure from r²SCAN+rVV10", "program": "The DFT code, with our own scripts for the figures over directions", "known_error": "In our tests on CdTe, ZnGeP₂, GaAs and ZnO, whose gaps in r²SCAN are under 1.5 eV, the largest entries were 1.2, 1.2, 1.35 and 3.2 times those measured with infrared light (ZnO's by Zu et al., arXiv:2304.14532), and a smaller entry was far rougher."}, "notes": ["The response has local fields but no excitons, and keeps r²SCAN's own gap, which is about 1.4 eV on its k-mesh, though a mesh can miss the band edges.", "d is half of χ⁽²⁾, in Voigt's notation with x, y and z along a, b and c. Symmetry, and Kleinman's at low frequency, gives the entries that aren't listed, and all change sign in the inverted crystal.", "A powder's d is Kurtz and Perry's root mean square over orientations, which ignores phase matching. The largest d is a size, without its sign.", "The values leave out spin–orbit coupling.", "The remaining notes are on the crystal's structure and ground state.", "The gap in r²SCAN+rVV10 is typically 20 to 30% too narrow, by our tests.", "With spin–orbit coupling a gap in r²SCAN+rVV10 is usually too narrow, so it needn't be nearer the real one than the gap without."], "values": {"powder_d_pm_per_V": 84.1, "largest_d_with_pump_and_harmonic_polarised_alike_pm_per_V": 115, "light_polarised_for_that_d": "at θ = 55° from z and φ = −42° from x", "d_pm_per_V": {"d14": 98.7, "d31": -12.1}, "refractive_indices_for_light_polarised": {"across c": 3.004, "along c": 3.028}, "miller_ratio_pm_per_V": 0.16}, "structure": {"cell": {"a": 5.971, "c": 11.811}, "sites": [["Zn", "2a", 0, 0, 0], ["Ga", "2b", 0, 0, 0.5], ["Ga", "2c", 0, 0.5, 0.25], ["Te", "8g", 0.2327, 0.2645, 0.6335]], "relaxed_in": "r²SCAN+rVV10", "starting_structure": "a calculated one from the Materials Project"}, "ground_state": {"method": "r²SCAN+rVV10", "program": "dft", "energy_above_hull_meV_per_atom": 0, "magnetic_order": "none"}, "notes_on_the_results": {"notes": ["Miller's ratio is the powder's d over the cube of the mean linear susceptibility. The run bounds its own numerical error at 0.02 pm/V in an entry of d."]}, "run_times": {"this_property": ["r²SCAN DFPT Raman tensors and χ⁽²⁾ with their ground state (7 atoms, 4×4×4 k-mesh, 7×7×7 k-mesh for the density and further k-points of its own for the field's response): 9.8 min on 16 vCPUs (AMD EPYC)."]}}